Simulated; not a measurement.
{"formula": "Cu2NpI6", "space_group": "C2/m", "property": "relaxed structure and formation energy", "method": {"name": "r²SCAN+U+rVV10 (U = 3 eV on Cu)", "program": "dft", "known_error": "On oxides, oxysalts and halides of mono- and divalent Cu in our tests, each left out of the fit of its elements' energies, it missed measured formation enthalpies by 0.02 eV per atom on average. Its competing phases and elements may have used any of our builds."}, "notes": ["A learned potential took the relaxation's first steps, and DFT finished it. No distortion of lower symmetry was looked for, except any that an order of spins or orbitals brings, so the crystal may be unstable against one.", "The energies of the metals with a U, and of O₂, F₂ and Cl₂, each have a shift that is fitted to measured formation enthalpies.", "The states at the Fermi level are averaged over about 0.1 eV.", "A label such as I1 counts that element's sites, in the structure's order.", "The formation energy is relative to Cu's fitted energy, α-Np and solid I₂.", "Our list of phases has no other structure of this formula, so none was compared.", "A partly filled 5f shell has several states in r²SCAN, and a calculation can end in one that is up to 0.1 eV per atom above the lowest, with another gap and another ranking of the magnetic orders.", "The moments on neptunium are the spins alone, without the orbital moment, which opposes the spin and is usually as large or larger. The real moments on neptunium, and their order, may be quite different, or they may vanish.", "Neptunium has no stable isotope, so this crystal is radioactive.", "r²SCAN puts the filled 5f levels of neptunium too high and the empty ones too low, which can close a gap, and then makes its magnetic order unreliable.", "r²SCAN+U+rVV10 can choose the wrong magnetic order, or give one to a crystal that really has none."], "caution": "Some of these results are doubtful; see the notes after them.", "structure": {"cell": {"a": 16.005, "b": 4.246, "c": 10.115, "beta": 101.42}, "sites": [["Cu", "4i", 0.2192, 0, 0.4114], ["Np", "2a", 0, 0, 0], ["I", "4i", 0.0543, 0, 0.3], ["I", "4i", 0.2075, 0, 0.6644], ["I", "4i", 0.3655, 0, 0.0249]], "relaxed_in": "r²SCAN+U+rVV10 (U = 3 eV on Cu)", "before_relaxation": {"source": "a calculated one from the Alexandria database", "space_group": "C2/m", "cell": {"a": 17.047, "b": 4.286, "c": 10.825, "beta": 105.15}, "sites": [["Cu", "4i", 0.2256, 0, 0.4189], ["Np", "2a", 0, 0, 0], ["I", "4i", 0.0658, 0, 0.2828], ["I", "4i", 0.2078, 0, 0.6525], ["I", "4i", 0.3757, 0, 0.0258]]}}, "values": {"formation_energy_eV_per_atom": -0.741, "energy_above_hull_meV_per_atom": 65, "band_gap_eV": 0.0, "states_at_fermi_level_per_eV_per_atom": 0.47, "unenhanced_sommerfeld_coefficient_mJ_per_K2_per_mol_of_atoms": 1.11, "density_g_per_cm3": 5.55, "volume_Å3_per_atom": 37.43, "magnetic_order": "ferromagnetic", "kind_of_order_is_decided_in_this_method": false, "net_moment_μB_per_formula_unit": 3.03, "formation_energy_with_spin_orbit_eV_per_atom": -0.722, "band_gap_with_spin_orbit_eV": 0.0, "states_at_fermi_level_with_spin_orbit_per_eV_per_atom": 0.48, "dimensions_of_bonding": 2, "is_polar": false, "nearest_neighbours_Å": {"Cu–I": 2.6, "Np–I": 2.99}, "neighbours": {"Cu": "4 I (1 at 2.60, 2 at 2.61 and 1 at 2.66 Å) and 2 Cu at 2.83 Å [CuI₄ tetrahedron, angles 99 to 114°]", "Np": "6 I (2 at 2.99 and 4 at 3.07 Å) [NpI₆ octahedron]", "I1": "1 Cu at 2.66 Å and 1 Np at 2.99 Å", "I2": "3 Cu (1 at 2.60 and 2 at 2.61 Å)", "I3": "2 Np at 3.07 Å (88° apart)"}, "lowest_mixture_of_other_formulas": [{"formula": "Cu4I5", "space_group": "I-4", "share_of_atoms": 0.5, "formation_energy_eV_per_atom": -0.343, "structure_is_from": "OQMD"}, {"formula": "NpI3", "space_group": "Cmcm", "share_of_atoms": 0.444, "formation_energy_eV_per_atom": -1.425, "structure_is_from": "the Materials Project"}, {"formula": "I2", "share_of_atoms": 0.056}], "energy_above_that_mixture_meV_per_atom": 65}, "notes_on_the_results": {"notes": ["The values with spin–orbit coupling rest on a further run, with no atom moved and the spins started along c. All the others leave it out. With Pa to Cm we haven't tested the coupling's effect on the formation energy against measurement, and it can differ much between functionals and between programs. The coupling's change in the states at the Fermi level is only rough, above all near a band's edge, since its tetrahedra aren't corrected for the bands' curvature.", "The hull is built from a list of measured and predicted phases of these elements, in the same method. Most of those were relaxed by a learned potential and then loosely by DFT, which in a few left the potential's cell as it was. Where a further search of such a phase's structure and magnetic order ended lower and lowers the hull, that result counts.", "Another state ties with parallel spins, which are shown by convention.", "Through its 4 I, Cu shares edges with 2 Cu, and corners with 2 Cu (Cu–I–Cu 109°) and 1 Np. Through its 6 I, Np shares edges with 2 Np, and corners with 2 Cu.", "The strongest bonds, judged by their lengths, form layers, and the shortest contact between those is I–I at 4.15 Å.", "The magnetic order is undecided, since the lowest states are too close to rank with confidence.", "Occupations of the d shells' natural orbitals, out of 1 for each spin, with U = 3 eV on Cu: Cu, majority 1.00 × 2, 0.99 × 3 and minority 0.99 × 3, 0.97, 0.95.", "The crystal comes out as a metal with its U, which suits insulators: a U favours moments, and an order of charges or orbitals that would open a gap can be missed."]}, "run_times": {"relaxation_and_ground_state": ["The learned potential PET-OMat, first guess at the structure, which DFT may not use (9 atoms): 6 s on 4 vCPUs (AMD EPYC).", "r²SCAN+U+rVV10 single point (9 atoms, 36 k-points, spin-polarised): 7.5 min on 4 vCPUs (Intel Xeon).", "r²SCAN+U+rVV10 single point, 16 runs (spin-polarised, light settings): from 28 s (9 atoms, 60 k-points) to 9.7 min (18 atoms, 30 k-points) on 16 vCPUs (Intel Xeon), summing to 35 min.", "r²SCAN+U+rVV10 relaxation, 4 runs (9 atoms, spin-polarised): from 9.0 min (288 k-points, 4 steps) to 13 min (120 k-points, 14 steps) on 16 vCPUs (Intel Xeon), summing to 44 min.", "r²SCAN+U+rVV10 relaxation (18 atoms, 144 k-points, spin-polarised, 3 steps): 54 min on 32 vCPUs (Intel Xeon).", "r²SCAN+U+rVV10 relaxation, with its SCF unconverged (18 atoms, 144 k-points, spin-polarised): 32 min on 16 vCPUs (Intel Xeon).", "r²SCAN+U+rVV10 single point with band energies, 2 runs (9 atoms, 288 k-points, spin-polarised): 3.7 min (bands at 35 k-points) and 5.2 min (bands at 214 k-points) on 16 vCPUs (Intel Xeon).", "r²SCAN+U+rVV10 single point with density of states (9 atoms, 60 k-points, 480-point k-mesh for the density of states, spin-polarised): 1.8 min on 16 vCPUs (Intel Xeon).", "r²SCAN+U+rVV10+SOC single point with density of states (9 atoms, 60 k-points, 480-point k-mesh for the density of states): 22 min on 16 vCPUs (Intel Xeon).", "Together these used 68 vCPU-hours."]}}